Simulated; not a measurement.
{"formula": "Sn8Bi", "space_group": "I4/mmm", "property": "Bader charges", "method": {"name": "r²SCAN, with Bader's analysis of the density", "program": "our DFT code", "known_error": "In our tests on over 100 crystals, our DFT code's and VASP's mean charges of an element differed by 0.01 e in the median, and by about 0.3 e at most, in perchlorates, where our DFT code's match a calculation with all the electrons."}, "notes": ["A Bader charge is not an oxidation state: in a salt it's usually smaller, and in an alloy it also counts how the atoms share the space.", "Our own script averages the atoms' charges, and gives any maximum of the density on a bond between two like atoms of a non-metal or metalloid to those atoms.", "Electrons between the atoms, as in an electride, count as an atom's unless the density has a maximum there.", "The values leave out spin–orbit coupling.", "The remaining notes are on the crystal's structure and ground state.", "r²SCAN puts grey tin, the reference for Sn, about 0.1 eV per atom too far below white tin, the metal (against the real difference in Mehl et al., arXiv:2010.07168). So a metal's formation energy can be about 0.1 eV too high for each Sn atom, as our fit to measured intermetallics also finds, with a wide scatter. That changes its energy above the hull only where elemental Sn is a competing phase."], "values": {"mean_charges_e": {"Sn": 0.01, "Bi": -0.06}, "mean_basin_volumes_Å3": {"Sn": 27.4, "Bi": 30.0}}, "structure": {"cell": {"a": 12.221, "c": 3.343}, "sites": [["Sn", "8h", 0.3306, 0.3306, 0], ["Sn", "8i", 0.3336, 0, 0], ["Bi", "2a", 0, 0, 0]], "relaxed_in": "r²SCAN", "starting_structure": "a calculated one from the Alexandria database"}, "ground_state": {"method": "r²SCAN", "program": "our DFT code", "energy_above_hull_meV_per_atom": 233, "magnetic_order": "none"}, "run_times": {"this_property": ["Our DFT code, r²SCAN single point with Bader charges (9 atoms, 375 k-points): 23 s on 4 vCPUs (AMD EPYC)."]}}